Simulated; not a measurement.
{"title": "A matched pair for the selective deposition of Al₂O₃: Al(iBu)₃, with aniline as the inhibitor, on Ru(0001) and on SiO₂", "precursor": "Al(iBu)₃ [triisobutylaluminium]", "inhibitor": "aniline", "co-reactant": "H₂O [water]", "series": ["Selective deposition: Al(iBu)₃ [triisobutylaluminium], after aniline, on two surfaces. The first is each member in turn, and the second is amorphous SiO₂ with 4.1 OH per nm²", "Selective deposition: each precursor, after aniline, on two surfaces. The first is bare Ru(0001), and the second is amorphous SiO₂ with 4.1 OH per nm²"], "method": "Plane-wave PAW DFT, on periodic slabs. Learned potentials quenched any glass and proposed the poses and paths, and r²SCAN+rVV10 refined the lowest, so it gives the structures, bond lengths and charges. The other functionals' energies are single points on those structures, with hybrids only where the slab has a gap. A lower pose or path may exist, and only a few sorts of first reaction were searched. On a layer those were up to three sorts at what is left of the surface, and one attack on the inhibitor.", "known_errors": "Such calculations failed our test of whether they predict a measured selectivity. A kinetic rule, which we fixed beforehand, turned their energies into a call of growth on one surface, on the other, or with no selectivity. It was right for 22 of 50 published cases (44%), where always saying “no selectivity” is right for 25. Of the 25 selective cases it got 6 and had 3 backwards, and it called 9 of the other 25 selective. Where all the functionals agreed it was right for 19 of 38. On 24 further cases it got 11, as does that same guess. This tests the slabs, the energies and that rule together, and says nothing of any one energy's accuracy. The simpler comparisons of rates that are given here weren't tested themselves, and neither they nor the methods' agreement should be read as a forecast of whether or where a film grows. Each surface is one small, ideal patch, which is taken to stay as it is. A rate is that of the most reactive site that was found, however scarce, so a face with few such sites can seem as reactive as one with many. Steps, grain boundaries, dirt, later reactions, the precursor's decomposition in the gas and the growth of nuclei are left out, so a ratio of first steps' rates isn't a film's selectivity. This method's transition states missed our check against measurements: r²SCAN+rVV10 put 18 of 19, mostly of small molecules on silicon and metals, lower against the gas than experiments do, and was off by 0.38 eV on average (76% of their mean size, or 3.7 decades in a rate at 250 °C), and rev-vdW-DF2 by 0.30 eV (59%). A second check judged r²SCAN+rVV10's mean errors by pass marks that we fixed beforehand. Its measurements are mostly of small molecules, and its desorptions mostly of weakly bound ones, near 200 K. The 55 free-energy barriers to desorption from metals were 22% off, mostly too high, which passes, but is no better than guessing one value for all (rev-vdW-DF2 was 30% off, mostly too low, and misses). Without Au and Ag r²SCAN+rVV10's error is 32%, which would miss. The 31 on bare oxides and graphite were 18% off, which passes (rev-vdW-DF2 was 29% off, and misses). The 20 prefactors of desorption were 1.5 decades off, mostly too high, which only just passes, but is no better than guessing one value for all. The 16 free-energy barriers to a first reaction on metals were 26% off, mostly too low, which misses (rev-vdW-DF2 was 26% off, mostly too low, and misses). The 14 free-energy barriers to a layer's decomposition on metals were 51% off, mostly too high, which misses, and is no better than guessing one value for all (rev-vdW-DF2 was 50% off, and misses). The worst was four times too high, in a perfect layer that left its fragments no free site, and 3 more layers gave no value. The 10 chances that a precursor reacts at a collision were 4.2 decades off, too high in 8, which misses, and is no better than guessing one value for all (rev-vdW-DF2 was 4.0 decades off, too high in 8, and misses). About half of those references are our estimates from the dose that saturates a face, whereas the calculation is for its best site. The 12 chances that H₂ or CH₄ reacts at a collision with a metal were 1.6 decades off, too high in 12, which passes (rev-vdW-DF2 was 1.0 decades off, too high in 10, and passes). The 43 full layers' densities were 27% off, which misses. On metals the outcome was right for 42 of 43 molecules that react on heating, and 18 of 27 that leave whole, which misses. Another 5 of its slowest cases hadn't ended. No rate was checked for a precursor of Mo, Ru or Hf, on a native oxide, or for any precursor on a layer. The SiO₂ slab isn't in its lowest form. The values here count from the slab as it was prepared, unless they say otherwise.", "definitions": "Energies are electronic ones, in eV, with no zero-point term. A binding energy, a top and a reaction energy count from the surface and the molecule apart, and are negative where they lie lower. A reaction's top is its highest saddle, or what stands in for one, and its products may lie higher still. Its barrier is that top above the whole molecule's bound state, as it's given. No barrier was searched between that state and the gas or a path's start, so the desorption barrier is taken as the binding's size. A reaction's values are those of the site where its path was followed, and its product may lie lower at another. A table of the fastest reaction's rates takes each method's own fastest at each temperature. But on a layer each reaction's way in from the gas was followed too, and gives the top where it's the harder step. A layer's loss counts from the intact layer, with any co-reactant apart. It's that of one of the better-held molecules, so a weaker one may go sooner, and the last ones later. A method that has no value for it is given r²SCAN+rVV10's in the fates. Those and the uptakes are a freshly dosed layer's, before any co-reactant. A star marks what is bound to the surface, and ·H a molecule or ligand that has taken up a hydrogen.", "rates": {"about": "Rates are by transition-state theory, from each named method's energies on r²SCAN+rVV10's structures, with a value for each temperature. The spread is the range of the methods' logarithms. rev-vdW-DF2 and optB88-vdW are close kin, so their agreement shows little. Gases are ideal, with their translation, rigid rotation, symmetry number and spin. Calculated vibrations are r²SCAN+rVV10's harmonic ones, of the whole molecule and of the surface's light atoms that it engages. A small imaginary one counts as real, and any under 50 cm⁻¹ is raised to that. Estimated vibrations come from a rule of ours, which turns a gas's rigid motions into soft vibrations and is fitted to calculated ones, so their prefactors are only typical ones. On 919 calculated states, most of them outside that fit, it misses the free energy's thermal part by 12% on average (about 13-fold in a rate at 280 °C), and by far more with bulky ligands, so it's shifted to match a like calculated state where there is one. For a bulky precursor that is bonded or reacting on an insulator's layer, that shift instead comes from fits of ours to how tightly its structure is held, made on about 4,000 calculated states. With each face left out in turn, they miss those states' thermal part by 5% on average (about threefold in a rate at 250 °C). They're less sure in the most crowded states, and at a top that is no saddle. On a conductor's layer the same fits are used, and are less sure, since they were made on insulators. They're corrected there by half of their mean miss on the clean face, for that precursor or else for others. Every site is taken to cover 0.2 nm², to match the calculated one, to ignore its neighbours and to trap each molecule that strikes it while it's empty. Desorption follows from that by detailed balance. “At once” marks a constant over kT/h, about 10¹³ s⁻¹, where this theory fails and no spread is given. A reaction's rate is how fast an unreacted site is converted for good, if that were its only reaction. A product can fall back until its by-product leaves, or until a further step uses it up, which is assumed to take a second. Only the time that a site spends unreacted is counted, so a rate can exceed that step's. A reaction with no barrier, whose product lies below the bound molecule, is taken straight from the gas, with no wait as that molecule, so its rate is an upper limit. A layer's group that leaves as a molecule counts as lost only once it's in the gas. An H atom that splits off an arriving molecule on a metal is assumed not to return. The rate includes the wait for a molecule, so it can't exceed the collisions, and methods that all reach that limit may still differ on the barrier. Tunnelling, other conformers and a weakly bound molecule's free gliding are left out, so the spread isn't the whole error. These are single steps on an ideal face, and not rates of growth.", "celsius": [150, 250, 350], "pressures_Pa": {"precursor": 10, "inhibitor": 100, "co-reactant": 100}}, "surfaces": {"Ru(0001)": {"is": "bare Ru(0001)", "work_function_eV": {"r²SCAN+rVV10": 5.14}}, "SiO₂": {"is": "amorphous SiO₂ with 4.1 OH per nm²", "note": "This is one patch of 1.5 nm² of one glass, whose sites differ from each other and from other patches'. It has strained small rings, and hollows about 5 Å deep.", "slab's_band_edges_from_the_vacuum_eV": {"r²SCAN+rVV10": {"highest_filled": -8.15, "lowest_empty": -1.93}, "HSE06-D3(BJ)": {"highest_filled": -9.09, "lowest_empty": -1.75}}}}, "precursor_on_the_clean_surfaces": {"Ru(0001)": {"cell": "1.57 nm², 100 atoms before the gas, 3×3 k-points and 510 eV", "whole_molecule": {"held_by": "3 bonds between its Al and the face's Ru and 2 bonds between its C and the face's Ru", "shortest_distances_Å": {"its Al to the face's Ru": 2.56, "its C to the face's Ru": 2.25}, "its_most_stretched_bond": "Al–C, by 16%", "bader_charge_of_the_bound_molecule_e": 0.37, "binding_energy_eV": {"r²SCAN+rVV10": -3.22, "rev-vdW-DF2": -2.63, "optB88-vdW": -2.61, "spread": "0.61 eV (19%)"}, "vibrations": "calculated", "desorption": {"log10_prefactor_per_second_at_250_C": 20.2, "log10_rate_constant_per_second": {"r²SCAN+rVV10": [-18.9, -11.4, -6.4], "rev-vdW-DF2": [-11.9, -5.7, -1.6], "optB88-vdW": [-11.6, -5.5, -1.4], "spread": [7.3, 5.9, 5.0]}}}, "fastest_reaction_by_r²SCAN+rVV10_at_250_C": {"equation": "Al(iBu)₃ → AlC₄H₉* + C₄H₉* + C₄H₉*, in which further bonds part too", "doubts": ["Some of these results are doubtful; see the notes after them."], "sort": "scission of its Al–iBu bond", "bader_charge_of_the_gas's_atoms_at_its_end_e": 0.56, "vibrations": "calculated", "notes_on_the_results": {"doubts": ["No barrier was found on the path to its product, so its rate is an upper limit.", "Bonds other than its own changed too, and the energies include that.", "Its reaction energy is that of a lower form of the product, to which no way was calculated."]}}, "other_reactions": [{"equation": "Al(iBu)₃ → C₁₂H₂₆Al* + H*, by C–H scission", "doubts": ["Some of these results are doubtful; see the notes after them."], "notes_on_the_results": {"doubts": ["Another proposed path, which might be lower, came to nothing in DFT.", "Its reaction energy is that of a lower form of the product, to which no way was calculated."]}}]}, "SiO₂": {"cell": "1.45 nm², 101 atoms before the gas, 1×1 k-points and 540 eV", "whole_molecule": {"held_by": "1 bond between its Al and the face's O", "shortest_distances_Å": {"its Al to the face's O": 1.99}, "bader_charge_of_the_bound_molecule_e": 0.05, "binding_energy_eV": {"r²SCAN+rVV10": -1.5, "rev-vdW-DF2": -1.31, "optB88-vdW": -1.67, "HSE06-D3(BJ)": -1.55, "ωB97M-V": -1.51, "spread": "0.36 eV (24%)"}, "vibrations": "calculated", "desorption": {"log10_prefactor_per_second_at_250_C": 19.5, "log10_rate_constant_per_second": {"r²SCAN+rVV10": [2.7, 5.9, 8.1], "rev-vdW-DF2": [4.9, 7.7, 9.6], "optB88-vdW": [0.6, 4.2, 6.7], "HSE06-D3(BJ)": [2.0, 5.4, 7.6], "ωB97M-V": [2.5, 5.8, 7.9], "spread": [4.3, 3.5, 2.9]}}}, "fastest_reaction_by_r²SCAN+rVV10_at_250_C": {"equation": "O–H* + Al(iBu)₃ → O–Al(iBu)₂* + isobutane", "sort": "exchange of its iBu with the face's O–H", "lengths_at_its_top_Å": {"O–H, parting": 1.12, "Al–C, parting": 2.11, "H–C, forming": 1.51, "Al–O, forming": 1.93}, "reaction_energy_with_the_by_product_in_the_gas_eV": {"r²SCAN+rVV10": -2.65, "rev-vdW-DF2": -2.52, "optB88-vdW": -2.78, "HSE06-D3(BJ)": -2.7, "ωB97M-V": -2.64, "spread": "0.26 eV (10%)"}, "the_same_with_the_product_settled_to_a_lower_form_which_the_rates_do_not_use_eV": {"r²SCAN+rVV10": -2.78, "rev-vdW-DF2": -2.63, "optB88-vdW": -2.92, "HSE06-D3(BJ)": -2.82, "ωB97M-V": -2.76, "spread": "0.29 eV (10%)"}, "desorption_barrier_of_the_by_product_eV": {"r²SCAN+rVV10": 0.32, "rev-vdW-DF2": 0.31, "optB88-vdW": 0.43, "HSE06-D3(BJ)": 0.36, "ωB97M-V": 0.34, "spread": "0.12 eV (38%)"}, "vibrations": "calculated", "log10_prefactor_per_second_at_250_C": 11.7}, "other_reactions": [{"equation": "Al(iBu)₃ → AlC₈H₁₈* + C₄H₉*", "doubts": ["Some of these results are doubtful; see the notes after them."], "notes_on_the_results": {"doubts": ["Its reaction energy is that of a lower form of the product, to which no way was calculated."]}}]}}, "inhibitor_on_the_clean_surfaces": {"Ru(0001)": {"cell": "1.01 nm², 64 atoms before the gas, 3×3 k-points and 510 eV", "whole_molecule": {"held_by": "3 bonds between its C and the face's Ru and 1 bond between its N and the face's Ru", "shortest_distances_Å": {"its C to the face's Ru": 2.15, "its N to the face's Ru": 2.21}, "its_most_stretched_bond": "C–C, by 4%", "bader_charge_of_the_bound_molecule_e": -0.29, "binding_energy_eV": {"r²SCAN+rVV10": -3.48, "rev-vdW-DF2": -3.03, "optB88-vdW": -2.75, "spread": "0.73 eV (21%)"}, "vibrations": "calculated", "desorption": {"log10_prefactor_per_second_at_250_C": 19.0, "log10_rate_constant_per_second": {"r²SCAN+rVV10": [-22.2, -14.3, -8.9], "rev-vdW-DF2": [-16.8, -10.0, -5.3], "optB88-vdW": [-13.5, -7.2, -3.0], "spread": [8.7, 7.1, 5.9]}}}, "fastest_reaction_by_r²SCAN+rVV10_at_250_C": {"equation": "aniline → NHPh* + H*, by N–H scission", "doubts": ["Some of these results are doubtful; see the notes after them."], "sort": "scission of its N–H bond", "lengths_at_its_top_Å": {"N–H, parting": 1.45}, "bader_charge_of_the_gas's_atoms_at_its_end_e": -1.01, "reaction_energy_eV": {"r²SCAN+rVV10": -3.47, "rev-vdW-DF2": -3.03, "optB88-vdW": -2.73, "spread": "0.74 eV (21%)"}, "vibrations": "calculated and estimated", "log10_prefactor_per_second_at_250_C": 13.3, "notes_on_the_results": {"doubts": ["By r²SCAN+rVV10 at 250 °C its H could return within a second, so its rate holds only if that H is carried off.", "Its reaction energy is that of a lower form of the product, to which no way was calculated."]}}, "other_reactions": [{"equation": "aniline → C₆H₆N* + H*, by C–H scission", "r²SCAN+rVV10": {"reaction_energy_eV": -3.14}}]}, "SiO₂": {"cell": "1.45 nm², 101 atoms before the gas, 1×1 k-points and 540 eV", "whole_molecule": {"held_by": "1 hydrogen bond between its N and the face's H", "shortest_distances_Å": {"its N to the face's H": 1.73}, "bader_charge_of_the_bound_molecule_e": 0.11, "binding_energy_eV": {"r²SCAN+rVV10": -1.13, "rev-vdW-DF2": -1.03, "optB88-vdW": -1.3, "HSE06-D3(BJ)": -1.16, "ωB97M-V": -1.17, "spread": "0.27 eV (24%)"}, "vibrations": "calculated", "desorption": {"log10_prefactor_per_second_at_250_C": 17.4, "log10_rate_constant_per_second": {"r²SCAN+rVV10": [5.1, 7.5, 9.0], "rev-vdW-DF2": [6.3, 8.5, 9.9], "optB88-vdW": [3.1, 5.8, 7.7], "HSE06-D3(BJ)": [4.7, 7.2, 8.8], "ωB97M-V": [4.7, 7.1, 8.7], "spread": [3.2, 2.7, 2.2]}}}, "fastest_reaction_by_r²SCAN+rVV10_at_250_C": {"equation": "OH* + aniline → NHPh* + H₂O", "doubts": ["Some of these results are doubtful; see the notes after them."], "sort": "condensation of its N–H with the face's O–H group", "lengths_at_its_top_Å": {"N–H, parting": 1.34, "O–H, parting": 1.34, "Si–N, forming": 1.85, "H–O, forming": 1.18}, "desorption_barrier_of_the_by_product_eV": {"r²SCAN+rVV10": 0.5, "rev-vdW-DF2": 0.38, "optB88-vdW": 0.46, "HSE06-D3(BJ)": 0.39, "ωB97M-V": 0.47, "spread": "0.12 eV (24%)"}, "vibrations": "calculated", "log10_prefactor_per_second_at_250_C": 11.8, "notes_on_the_results": {"doubts": ["An approximate top stands in for its transition state, so its rate is rough.", "Its top is a saddle that a separate search of ours found, and wasn't converged again here."]}}, "other_reactions": [{"equation": "aniline → NHPh* + H*, by N–H scission, opening one of the face's Si–O bonds", "r²SCAN+rVV10": {"reaction_energy_eV": -0.46}, "notes_on_the_results": {"doubts": ["At 250 °C its product mostly falls back."]}}]}}, "inhibitor_layers": {"Ru(0001)": {"form": "a layer of C₆H₆N from aniline, held by N–Ru and C–Ru bonds (aniline → C₆H₆N* + ½ H₂)", "molecules_in_the_cell": 3, "molecules_per_nm2": 1.9, "height_Å": 2.6, "bonds_to_the_face": {"N–Ru": {"for_each_molecule": 1.0, "mean_Å": 2.14}, "C–Ru": {"for_each_molecule": 4.7, "mean_Å": 2.28}}, "share_of_the_face_hidden_from_above": 0.74, "widest_opening_from_above_Å": 3.6, "widest_opening_with_one_missing_Å": 6.8, "energy_of_adding_the_first_eV": {"r²SCAN+rVV10": -2.85, "rev-vdW-DF2": -2.47, "optB88-vdW": -2.26, "spread": "0.59 eV (21%)"}, "loss_by_H₂O": {"equation": "C₆H₆N* + H₂O → aniline + OH*", "doubts": ["Some of these results are doubtful; see the notes after them."], "note": "In r²SCAN+rVV10 its top is crossed far faster than this, and the rate is set by the escape of what leaves.", "reaction_energy_with_the_by_product_adsorbed_eV": {"rev-vdW-DF2": -0.86, "optB88-vdW": -0.87}, "reaction_energy_with_the_by_product_in_the_gas_eV": {"r²SCAN+rVV10": 2.12, "rev-vdW-DF2": 1.84, "optB88-vdW": 1.59, "spread": "0.53 eV (25%)"}, "the_same_with_the_product_settled_to_a_lower_form_which_the_rates_do_not_use_eV": {"r²SCAN+rVV10": 1.93, "rev-vdW-DF2": 1.71, "optB88-vdW": 1.5, "spread": "0.43 eV (22%)"}, "vibrations": "calculated", "notes_on_the_results": {"doubts": ["The layer is crowded, in that its weakest molecule gains 0.5 eV less than a lone one in r²SCAN+rVV10. Any one molecule's loss can relieve that, so a fast loss may only thin the layer."]}}}, "SiO₂": {"form": "a layer of C₆H₆N from aniline, held by N–Si bonds, in place of some of the face's OH (aniline + OH* → C₆H₆N* + H₂O)", "molecules_in_the_cell": 5, "molecules_per_nm2": 3.4, "height_Å": 3.9, "bonds_to_the_face": {"N–Si": {"mean_Å": 1.7}}, "hydrogen_bonds": {"the face's O–H to its N": {"for_each_molecule": 0.2, "mean_Å": 1.78}, "its N–H to the face's O": {"for_each_molecule": 0.2, "mean_Å": 2.17}}, "share_of_the_face_hidden_from_above": 0.81, "widest_opening_from_above_Å": 3.2, "widest_opening_with_one_missing_Å": 4.3, "energy_of_adding_the_first_eV": {"r²SCAN+rVV10": 0.11, "rev-vdW-DF2": 0.12, "optB88-vdW": -0.07, "HSE06-D3(BJ)": -0.05, "ωB97M-V": 0.0, "spread": "0.19 eV (173%)"}, "notes_on_the_results": {"doubts": ["By r²SCAN+rVV10 this form wouldn't be taken up in 100 s at 100 Pa and then stay for a second, between 100 and 300 °C, so the layer may not form.", "At 200 °C, with the inhibitor at 100 Pa and what it gives off at 0.1 Pa, this layer's free energy is about 0.4 eV a cell above that of a layer of 1 molecule, by r²SCAN+rVV10 and a lone molecule's thermal terms. So it would fill only with more of the inhibitor, or less of that gas."]}}}, "precursor_on_a_full_layer": {"Ru(0001)": {"cell": "1.57 nm², with 139 atoms in the slab and its layer, 2×2 k-points and a cutoff of 510 eV", "whole_molecule": {"held_by": "bonding of its Al to an inhibitor's N", "shortest_distances_Å": {"its Al to an inhibitor's N": 2.02}, "height_of_its_Al_above_the_undisturbed_layer's_highest_heavy_atom_Å": 1.7, "bader_charge_of_the_bound_molecule_e": 0.03, "binding_energy_eV": {"r²SCAN+rVV10": -1.98, "rev-vdW-DF2": -1.67, "optB88-vdW": -1.99, "spread": "0.32 eV (16%)"}, "vibrations": "estimated", "desorption": {"log10_prefactor_per_second_at_250_C": 20.6, "log10_rate_constant_per_second": {"r²SCAN+rVV10": [-2.7, 1.7, 4.8], "rev-vdW-DF2": [0.9, 4.7, 7.2], "optB88-vdW": [-2.8, 1.7, 4.7], "spread": [3.7, 3.0, 2.5]}}}, "fastest_reaction_by_r²SCAN+rVV10_at_250_C": {"equation": "Al(iBu)₃ → C₁₂H₂₆Al* + H*, by C–H scission", "doubts": ["Some of these results are doubtful; see the notes after them."], "sort": "scission of one of its C–H bonds", "lengths_at_its_top_Å": {"C–H, parting": 1.56}, "reaction_energy_eV": {"r²SCAN+rVV10": -1.71, "rev-vdW-DF2": -1.3, "optB88-vdW": -1.43, "spread": "0.41 eV (24%)"}, "vibrations": "estimated", "log10_prefactor_per_second_at_250_C": 12.3, "notes_on_the_results": {"doubts": ["By r²SCAN+rVV10 at 250 °C its H could return within a second, so its rate holds only if that H is carried off."]}}, "other_reactions": [{"equation": "Al(iBu)₃ → Al(iBu)₂* + iBu*", "doubts": ["Some of these results are doubtful; see the notes after them."], "r²SCAN+rVV10": {"reaction_energy_eV": -1.18}, "notes_on_the_results": {"doubts": ["At 250 °C its product mostly falls back.", "Its saddle wasn't followed down to the reactants and the products."]}}, {"equation": "[C₆H₆N]* + Al(iBu)₃ → iBu* + [C₆H₆N]Al(iBu)₂*, where the inhibitor's group is in square brackets", "doubts": ["Its way in between the inhibitors wasn't followed all the way from the gas, and may have a higher point.", "Some of these results are doubtful; see the notes after them."], "r²SCAN+rVV10": {"reaction_energy_eV": -1.41}, "notes_on_the_results": {"doubts": ["At 250 °C its product mostly falls back.", "Its saddle wasn't followed down to the reactants and the products."]}}]}, "SiO₂": "It wasn't calculated, since this layer isn't shown to stay at any of these temperatures, by any of the methods."}, "precursor_on_a_layer_with_one_molecule_missing": {"Ru(0001)": {"cell": "1.57 nm², with 126 atoms in the slab and its layer, 2×2 k-points and a cutoff of 510 eV", "not_searched": ["No further reaction was searched, since in the learned potential the precursor reacts freely with the face itself."], "whole_molecule": {"held_by": "bonding of its Al to the face's Ru and bonding of its C to the face's Ru", "shortest_distances_Å": {"its Al to the face's Ru": 2.6}, "height_of_its_Al_above_the_undisturbed_layer's_highest_heavy_atom_Å": 0.0, "binding_energy_eV": {"r²SCAN+rVV10": -2.39, "rev-vdW-DF2": -1.92, "optB88-vdW": -2.07, "spread": "0.47 eV (20%)"}, "vibrations": "estimated", "desorption": {"log10_prefactor_per_second_at_250_C": 20.9, "log10_rate_constant_per_second": {"r²SCAN+rVV10": [-7.3, -1.9, 1.8], "rev-vdW-DF2": [-1.6, 2.7, 5.6], "optB88-vdW": [-3.4, 1.2, 4.4], "spread": [5.7, 4.6, 3.8]}}}}, "SiO₂": "It wasn't calculated, since this layer isn't shown to stay at any of these temperatures, by any of the methods."}, "comparison": {"about": "These are calculated steps on ideal slabs, and no forecast of whether or where a film grows, even where the methods agree. A rule that we built on such steps called 22 of 50 published cases of selective deposition rightly (44%), where always saying “no selectivity” gets 25. What follows comes from the same states as the rates above. The precursor's uptake is how often an empty site gains it for at least a second. Where the bound molecule stays that long, every collision is assumed to count, less any that a calculated saddle before that state turns back. Otherwise it's the collisions times the chance of its likeliest reaction that leaves its central atom there. It has a range where a product can fall back or carry that atom off, or where the whole molecule, if it ignored its neighbours, would fill most sites but leaves within a second, as the further step that uses that state up takes a second or no time. Where r²SCAN+rVV10 has a by-product leave within that second, its calculated exit is the further step, and gives no range. By our own criterion the inhibitor stays where a lone molecule takes the layer's form within 100 s at 100 Pa, and then can't return to the gas within a second. A form that loses an H to a metal, or an acidic one to a bare metallic nitride's N or a metal's adsorbed O (whose hop to the metal is assumed), stays instead unless it's over 0.2 eV uphill in free energy, with that H adsorbed or gone as H₂ at 0.1 Pa, and always where we lack the H's energy. The layer is then taken to be complete, unless heat removes one of its molecules, or takes one over the top of a scission on a metal (other than a β hydrogen's), within a second, which may only thin it, and the precursor then has no rate. Nor has it where a form that wouldn't last crosses such a top, or loses one of two fragments other than H, sooner than it returns to the gas. Otherwise, where no form stays the surface is taken to be clean, though a few molecules may still break there, and where only another form does, whose layer wasn't calculated, the precursor has no rate. A layer is full by our own cut-off on what a further molecule gains, and a missing molecule's site is as it was before the inhibitor came. Further bonds, cross-links and reactions of a molecule's leftover ligands are left out, and only a few sorts of loss were searched. A form that has given off a by-product is assumed not to return, though on a hydroxylated oxide it might, by taking a neighbouring OH's proton.", "the_inhibitor's_fate": {"Ru(0001)": {"note": "These leave out its decomposition, which has no calculated rate.", "r²SCAN+rVV10": ["stays unless it decomposes", "stays unless it decomposes", "stays unless it decomposes"], "rev-vdW-DF2": ["stays unless it decomposes", "stays unless it decomposes", "stays unless it decomposes"], "optB88-vdW": ["stays unless it decomposes", "stays unless it decomposes", "stays unless it decomposes"]}, "SiO₂": {"r²SCAN+rVV10": ["reacts too slowly to stay", "reacts too slowly to stay", "reacts too slowly to stay"], "rev-vdW-DF2": ["reacts too slowly to stay", "reacts too slowly to stay", "reacts too slowly to stay"], "optB88-vdW": ["reacts too slowly to stay", "reacts too slowly to stay", "reacts too slowly to stay"], "HSE06-D3(BJ)": ["reacts too slowly to stay", "reacts too slowly to stay", "reacts too slowly to stay"], "ωB97M-V": ["reacts too slowly to stay", "reacts too slowly to stay", "reacts too slowly to stay"]}}, "log10_of_the_precursor's_uptake_on_Ru(0001)_over_that_on_SiO₂": {"without the inhibitor": {"r²SCAN+rVV10": [0.0, 0.0, 0.0], "rev-vdW-DF2": [0.0, 0.0, 0.4], "optB88-vdW": [0.0, 0.0, 0.0], "spread": [0.0, 0.0, 0.4]}}, "at_250_C": {"the inhibitor": "By r²SCAN+rVV10, on Ru(0001) the inhibitor stays unless it decomposes, and on SiO₂ it reacts too slowly to stay. On Ru(0001) one more molecule would still lower the free energy, by about 0.2 eV, so a real layer may be denser, and may block better. On Ru(0001) no rate is given for the layer's loss by heat. On SiO₂ the inhibitor would react in about 10^4.9 s, so a longer dose or a slightly lower barrier would leave some of it. On SiO₂ the inhibitor's own barrier is rough, as its top is no saddle.", "without the inhibitor": "By r²SCAN+rVV10, on Ru(0001) the precursor binds by 3.2 eV and stays, and is assumed to be taken up at every collision, which is an upper limit, as any barrier on its way in is left out. On SiO₂ the precursor is taken up by reacting (O–H* + Al(iBu)₃ → O–Al(iBu)₂* + isobutane), at about 10^4 s⁻¹. Its calculated uptake is within tenfold on the two by all 3 methods. It's over 1 s⁻¹ on both by all 3 methods."}}, "run_times": {"about": "Measured hours of all the calculations that this pair draws on, most of which other records share. A card is a GPU.", "programs": ["dft", "dft", "PET-MAD-S 1.6.0", "simple-dftd3 1.7"], "r²SCAN+rVV10": {"core_hours": 2546.13}, "rev-vdW-DF2": {"core_hours": 254.86}, "optB88-vdW": {"core_hours": 219.81}, "HSE06-D3(BJ)": {"core_hours": 17.8, "card_hours": 0.09}, "ωB97M-V": {"core_hours": 52.71, "card_hours": 0.17}, "searches, and other runs": {"core_hours": 458.63, "card_hours": 0.25}}}